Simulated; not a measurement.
{"formula": "Y7ScO12", "space_group": "C2/c", "property": "surface energy and band edges", "of": {"face": "(1 1 0)", "terminations": ["YO2, with Sc2O2 at 0.28 Å beneath it as cut", "YO3, with Y2O3 at 0.27 Å beneath it as cut"]}, "method": {"name": "r²SCAN on a slab, with HSE06 for the band edges that are marked so", "program": "dft", "known_error": "In our tests on ten faces, ionisation energies were on average 0.4 eV off in HSE06 and 0.8 in r²SCAN, and up to 1.1 and 1.7 too low (MgO), and seven faces' affinities 0.3 and 0.4 eV off on average, and up to 0.9 and 1.2; the surface energy is untested."}, "notes": ["The band edges are the crystal's own, and leave out the face's states in the gap, which either side may hold.", "The cut breaks 11.5 Y–O (2.23 to 2.32 Å) and 3.8 Sc–O (2.15 to 2.18 Å) bonds per nm², for the two new faces together.", "The slab's two sides differ, so its energy and stress are their means, and any pair of numbers is in the order of the terminations.", "The slab is bare and stoichiometric. A learned potential (PET-OMat) chose its cut and starting positions, from which r²SCAN relaxed it, with its middle held. A reconstruction may have been missed.", "The remaining notes are on the crystal's structure and ground state.", "The gap in r²SCAN is typically 20 to 30% too narrow, by our tests."], "caution": "Some of these results are doubtful; see the notes after them.", "structure": {"cell": {"a": 14.833, "b": 10.518, "c": 10.51, "beta": 134.84}, "sites": [["Y", "4a", 0, 0, 0], ["Y", "4e", 0, 0.2203, 0.25], ["Y", "4e", 0, 0.7117, 0.25], ["Y", "8f", 0.216, 0.2514, 0.7176], ["Y", "8f", 0.2461, 0.4981, 0.5302], ["Sc", "4b", 0, 0.5, 0], ["O", "8f", 0.0903, 0.3738, 0.4571], ["O", "8f", 0.1003, 0.1314, 0.7436], ["O", "8f", 0.1262, 0.364, 0.0338], ["O", "8f", 0.1314, 0.1403, 0.2296], ["O", "8f", 0.1356, 0.41, 0.7628], ["O", "8f", 0.1408, 0.1008, 0.5104]], "relaxed_in": "r²SCAN", "starting_structure": "an ordered model of a disordered alloy, made by putting other elements into a structure from the Materials Project or the Crystallography Open Database and relaxing it with the learned potential PET-OMat", "slab": {"atoms": 120, "thickness_A": 22.3, "surface_cell": {"a": 9.09, "b": 9.12, "gamma": 70.5}}}, "values": {"mean_surface_energy_J_per_m2": 1.32, "ionisation_energy_eV": [5.66, 5.05], "electron_affinity_eV": [1.12, 0.52], "ionisation_energy_hse06_eV": [6.33, 5.73], "electron_affinity_hse06_eV": [0.79, 0.19], "filled_surface_states_above_valence_top_eV": 0.4, "empty_surface_states_below_conduction_bottom_eV": 0.69, "mean_tensile_surface_stress_averaged_over_directions_N_per_m": 0.2, "outer_atoms_move_out_from_slab_middle_A": [{"O": -0.07, "Y": -0.14}, {"O": {"least": -0.14, "greatest": -0.03}, "Y": -0.2}]}, "ground_state": {"method": "r²SCAN", "program": "dft", "energy_above_hull_meV_per_atom": 14, "magnetic_order": "none"}, "notes_on_the_results": {"notes": ["The lowest of the face's empty states lies only 1.21 eV under the lower of the two vacuum levels. If it's on that side, it may reach well outside the face.", "Another cut of this face gives 1.35 J/m², as the mean of its two sides."]}, "run_times": {"this_property": ["The learned potential PET-OMat, first guess at the structure, which DFT may not use (40 atoms): 7 s on 4 vCPUs (Intel Xeon).", "The learned potential PET-OMat, screening and relaxations of candidate slabs, 4 runs: from 85 s (at most 128 atoms, 1 face) to 5.7 min (at most 200 atoms, 2 faces) on 16 vCPUs, summing to 13 min.", "r²SCAN relaxation in a fixed cell, 8 runs (4 k-points, cell with vacuum): from 34 s (80 atoms, 4 steps) to 5.1 min (240 atoms, 5 steps) on 16 vCPUs (AMD EPYC), summing to 12 min.", "r²SCAN single point, 17 runs: from 12 s (40 atoms, 36 k-points) to 3.1 min (240 atoms, 4 k-points, cell with vacuum) on 16 vCPUs (AMD EPYC), summing to 18 min.", "r²SCAN single point (40 atoms, 32 k-points): 38 s on 4 vCPUs (Intel Xeon 6975P-C).", "r²SCAN single point with band energies, 4 runs (bands at 14 k-points, cell with vacuum): from 2.9 min (120 atoms, 9 k-points) to 7.4 min (240 atoms, 4 k-points) on 16 vCPUs (AMD EPYC), summing to 16 min.", "r²SCAN single point with band energies, 2 runs (40 atoms, bands at 1 k-point): 33 s (2×2×2 k-mesh) and 38 s (16 k-points) on 4 vCPUs (Intel Xeon).", "HSE06 single point with band energies (40 atoms, 2×2×2 k-mesh, bands at 3 k-points): 40 s on 16 vCPUs (AMD EPYC).", "HSE06 single point (160 atoms, 1 k-point, cell with vacuum): 33 min on 32 vCPUs (Intel Xeon).", "HSE06 single point, 3 runs (80 atoms, 4 k-points, cell with vacuum): 34 to 62 min each on 16 vCPUs (AMD EPYC), summing to 2.5 h.", "Together these used 73 vCPU-hours.", "These runs were for 4 cuts of its faces together."]}}